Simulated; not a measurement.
{"formula": "Ni4Rh4Zn", "space_group": "I4/mmm", "property": "electric field gradients and quadrupole couplings", "method": {"name": "r²SCAN", "program": "our DFT code", "known_error": "In our tests on 74 crystals, none a known magnet or with a U, 83 quadrupole couplings lay typically 10% from the measured ones, but small ones can be far off, and in four salts with nearly degenerate d orbitals Fe's Mössbauer splittings were mostly 1.6 to 3 times too large."}, "notes": ["The gradients are for atoms at rest. Vzz is the tensor's principal value of largest size. A coupling is the size of eQVzz/h, for the isotope's tabulated quadrupole moment Q (Stone, IAEA, INDC(NDS)-0833, 2021).", "The gradient at Ni is less sure than the known error says. In our repeats of gradients over 0.3 × 10²¹ V/m² that passed our other checks, our DFT code's and VASP's sizes differed by over a quarter at 17 of 48 sites of Ni and 12 of 44 of Ir, against 4% of all others.", "The gradients are those of the magnetic state, whose order, uneven filling of the orbitals or slight distortion can give a site a gradient or an asymmetry that the structure's symmetry forbids. Where it makes a site's atoms differ, the largest is given. An NQR line leaves out the hyperfine field of that order, which would split it.", "The remaining notes are on the crystal's structure and ground state.", "r²SCAN can give a metal moments that are too large, or that the real one lacks, and can choose the wrong order."], "caution": "Some of these results are doubtful; see the notes after them.", "values": {"sites": {"Ni": {"Vzz_1e21_V_per_m2": -1.04, "asymmetry": 0.01, "isotope": "61Ni", "quadrupole_coupling_size_MHz": 4.08, "highest_NQR_line_MHz": 2.04}, "Rh": {"Vzz_1e21_V_per_m2": 1.98, "asymmetry": 0.29}, "Zn": {"Vzz_1e21_V_per_m2": -2.11, "asymmetry": 0.0, "Vzz_axis": "along c", "isotope": "67Zn", "quadrupole_coupling_size_MHz": 6.23, "highest_NQR_line_MHz": 1.87}}}, "structure": {"cell": {"a": 7.851, "c": 3.658}, "sites": [["Ni", "8i", 0.3407, 0, 0], ["Rh", "8h", 0.3309, 0.3309, 0], ["Zn", "2a", 0, 0, 0]], "relaxed_in": "r²SCAN", "starting_structure": "a calculated one from the Alexandria database"}, "ground_state": {"method": "r²SCAN", "program": "our DFT code", "energy_above_hull_meV_per_atom": 55, "magnetic_order": "ferromagnetic"}, "notes_on_the_results": {"notes": ["At Ni and Rh, a coarser mesh of k-points may change the gradient by up to a quarter, or by 0.04 × 10²¹ V/m² where it is small.", "The remaining notes are on the crystal's structure and ground state.", "The ground state leaves out spin–orbit coupling, which is strong on Rh, and can change or remove the moments, and with them the order and any gap."]}, "run_times": {"this_property": ["Our DFT code, r²SCAN single point with electric field gradients, 2 runs (9 atoms, spin-polarised): 38 s (1,536 k-points) and 91 s (3,993 k-points) on 16 vCPUs (AMD EPYC)."]}}